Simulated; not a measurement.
{"formula": "K3Li2RhF9", "space_group": "P-3m1", "property": "relaxed structure and formation energy", "method": {"name": "r²SCAN", "program": "dft", "known_error": "On oxides and halides in our tests, it missed measured formation enthalpies by 0.07 eV per atom and volumes by 1% on average. Its competing phases and elements may have used any of our builds. Put on one zero, their energies agreed within 0.13 meV per atom in nine of ten, but about one magnetic run in fifty ended in another state."}, "notes": ["A learned potential took the relaxation's first steps, and DFT finished it. No distortion of lower symmetry was looked for, except any that an order of spins or orbitals brings, so the crystal may be unstable against one.", "The hull is built from a list of measured and predicted phases of these elements, in the same method. Most of those were relaxed by a learned potential and then loosely by DFT, which in a few left the potential's cell as it was.", "In our tests the cohesive energies of 22 transition metals missed by 0.4 eV per atom on average, and a compound carries its elements' errors in proportion.", "A label such as K1 counts that element's sites, in the structure's order.", "The formation energy is relative to bcc K, bcc Li, fcc Rh and F₂ molecules.", "Our list of phases has no other structure of this formula, so none was compared.", "The calculation leaves out spin–orbit coupling, which is strong on Rh, and can change or remove the moments, and with them the order and any gap.", "r²SCAN can choose the wrong magnetic order, or give one to a crystal that really has none."], "caution": "Some of these results are doubtful; see the notes after them.", "structure": {"cell": {"a": 5.696, "c": 7.161}, "sites": [["K", "1a", 0, 0, 0], ["K", "2d", "1/3", "2/3", 0.2975], ["Li", "2d", "1/3", "2/3", 0.8875], ["Rh", "1b", 0, 0, 0.5], ["F", "3e", 0.5, 0, 0], ["F", "6i", 0.1594, 0.8406, 0.6533]], "relaxed_in": "r²SCAN", "before_relaxation": {"source": "a calculated one from the Alexandria database", "space_group": "P-3m1", "cell": {"a": 5.841, "c": 7.388}, "sites": [["K", "1a", 0, 0, 0], ["K", "2d", "1/3", "2/3", 0.2925], ["Li", "2d", "1/3", "2/3", 0.893], ["Rh", "1b", 0, 0, 0.5], ["F", "3e", 0.5, 0, 0], ["F", "6i", 0.1576, 0.8424, 0.6521]]}}, "values": {"formation_energy_eV_per_atom": -2.689, "energy_above_hull_meV_per_atom": 21, "cohesive_energy_eV_per_atom": 3.96, "band_gap_eV": 0.39, "gap_is_direct": false, "least_direct_gap_eV": 0.48, "density_g_per_cm3": 3.34, "volume_Å3_per_atom": 13.41, "magnetic_order": "ferromagnetic", "kind_of_order_is_decided_in_this_method": false, "net_moment_μB_per_formula_unit": 1.0, "dimensions_of_bonding": 3, "is_polar": false, "nearest_neighbours_Å": {"Li–F": 1.83, "Rh–F": 1.92, "K–F": 2.69}, "neighbours": {"K1": "12 F (6 at 2.85 and 6 at 2.94 Å) [KF₁₂ cuboctahedron]", "K2": "12 F (3 at 2.69, 6 at 2.87 and 3 at 3.07 Å) and 1 Li at 2.94 Å [KF₁₂ cuboctahedron]", "Li": "6 F (3 at 1.83 and 3 at 2.40 Å) [LiF₆ octahedron, uneven bonds, angles 77 to 102°]", "Rh": "6 F at 1.92 Å [RhF₆ octahedron]", "F1": "2 Li at 1.83 Å (180° apart) and 4 K (2 at 2.69 and 2 at 2.85 Å)", "F2": "1 Rh at 1.92 Å, 1 Li at 2.40 Å and 4 K (2 at 2.87, 1 at 2.94 and 1 at 3.07 Å)"}, "shortest_distances_of_other_pairs_Å": {"K–Rh": 3.58, "Li–Li": 3.66, "K–K": 3.92}, "lowest_mixture_of_other_formulas": [{"formula": "K2RhF6", "space_group": "P-3m1", "share_of_atoms": 0.6, "formation_energy_eV_per_atom": -2.457, "structure_is_from": "the Materials Project"}, {"formula": "LiF", "space_group": "Fm-3m", "share_of_atoms": 0.267, "formation_energy_eV_per_atom": -3.171, "structure_is_from": "the Materials Project"}, {"formula": "KF", "space_group": "Fm-3m", "share_of_atoms": 0.133, "formation_energy_eV_per_atom": -2.929, "structure_is_from": "the Materials Project"}], "energy_above_that_mixture_meV_per_atom": 21}, "notes_on_the_results": {"notes": ["The lowest orders that were compared lie within 1 meV per magnetic atom of each other, so in this method the crystal would order only below about 10 K, if at all, unless other pairs of spins couple more strongly.", "Through its 6 F, Li shares corners with 3 Li (Li–F–Li 180°) and 3 Rh. Through its 6 F, Rh shares corners with 6 Li. That count leaves out K.", "The magnetic order is undecided, since the lowest states are too close to rank with confidence.", "A distortion to a lower symmetry strains the crystal by up to 0.4% and shifts atoms by up to 0.01 Å, which is averaged out in the structure that is given.", "The band gap is indirect, from L to Γ. Both edges of the gap belong to the minority spin. The least direct gap within one spin lies at L.", "Without a U, the gap in r²SCAN of a compound with moments on an open d shell can be several times too narrow."]}, "run_times": {"relaxation_and_ground_state": ["The learned potential PET-MAD, first guess at the structure, which DFT may not use (15 atoms): 11 s on 4 vCPUs (Intel Xeon).", "r²SCAN single point, 3 runs (15 atoms, spin-polarised): from 13 s (4×4×4 k-mesh) to 15 s (100 k-points, light settings) on 4 vCPUs (AMD EPYC), summing to 42 s.", "r²SCAN single point, 2 runs (spin-polarised): 21 s (30 atoms, 72 k-points, light settings) and 30 s (15 atoms, 525 k-points) on 16 vCPUs (AMD EPYC).", "r²SCAN relaxation (15 atoms, 243 k-points, spin-polarised, 6 steps): 32 s on 16 vCPUs (AMD EPYC).", "r²SCAN single point, 3 runs (15 atoms, light settings): from 11 s (144 k-points) to 21 s (84 k-points, spin-polarised) on 4 vCPUs, summing to 43 s.", "r²SCAN single point, 13 runs (spin-polarised): from 5 s (15 atoms, 128 k-points, light settings) to 34 s (30 atoms, 96 k-points) on 16 vCPUs, summing to 3.0 min.", "r²SCAN relaxation, 2 runs (spin-polarised): 30 s (15 atoms, 90 k-points, 10 steps) and 44 s (30 atoms, 45 k-points, 6 steps) on 16 vCPUs (Intel Xeon).", "r²SCAN single point with band energies, 2 runs (15 atoms, 192 k-points, spin-polarised): 25 s (bands at 33 k-points) and 30 s (bands at 180 k-points) on 16 vCPUs.", "Together these used 1.9 vCPU-hours."]}}